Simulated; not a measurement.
{"formula": "ScNiRhGe3", "space_group": "I4/mmm", "property": "optical response and colour of a metal", "method": {"name": "r²SCAN", "program": "dft", "known_error": "In our tests on 21 metals, its reflectance near 633 nm missed the measured one by 4 percentage points in the median, but by 19 to 28 in copper, TiN and AuAl₂, and in an earlier test by 38 in VN."}, "notes": ["The spectrum is that of independent particles, without local fields or spin–orbit coupling. The free electrons' damping isn't calculated, but taken as 0.1 eV. The transitions between bands are smeared by 0.1 eV, and their lifetimes, which would smooth peaks and dips, are left out.", "A reflectance is a flat surface's at normal incidence, and the colour is that of its mirror reflection in daylight. They and ε are means over polarisations. The film is free-standing and has that mean ε, and the sunlight is AM1.5G. The sphere is far smaller than the wavelength, and a value for a range is a mean over photon energy.", "The lowest plasmon is taken as the first energy at which ε₁ rises through zero with an ε₂ under 2, or under 5 if that zero is sharp. The strongest peak of energy loss can lie far higher. Over 8 eV ε₁ often grazes zero, so the plasmon can be many eV wide, and another zero could have counted. Its energy hasn't been tested against measurement."], "values": {"unscreened_plasma_energy_of_free_electrons_eV": 3.7, "least_unscreened_plasma_energy_over_polarisations_eV": 3.25, "polarisation_of_plasmon_and_onset": "across c", "lowest_plasmon_eV": 17.54, "interband_onset_eV": null, "reflectance_percent": {"450 nm": 52, "550 nm": 54, "633 nm": 54, "650 nm": 55}, "permittivity_at_633_nm": {"ε1": 0.4, "ε2": 21}, "interband_ε2": {"0.5 eV": 54, "0.75 eV": 40, "1 eV": 30, "1.25 eV": 26, "1.5 eV": 29, "2 eV": 20, "3 eV": 15, "5 eV": 9.5}, "colour_CIELAB": {"L*": 78, "a*": 0, "b*": 2, "C*": 2}, "sunlight_absorbed_by_an_opaque_piece_percent": 43, "daylight_through_a_10_nm_film_percent": 22, "width_of_hyperbolic_range_eV": 0.0, "absorption_of_a_small_sphere_in_water_um2_per_um3": {"400 to 700 nm": 14, "700 to 1350 nm": 5.0}, "mean_interband_ε2_from_800_to_2500_nm": 34}, "structure": {"cell": {"a": 4.022, "c": 24.012}, "sites": [["Sc", "4e", 0, 0, 0.1488], ["Ni", "4e", 0, 0, 0.4019], ["Rh", "4d", 0, 0.5, 0.25], ["Ge", "4e", 0, 0, 0.3078], ["Ge", "8g", 0, 0.5, 0.0518]], "relaxed_in": "r²SCAN", "starting_structure": "a calculated one, made by putting other elements into a structure from the Materials Project or the Crystallography Open Database and relaxing it with the learned potential PET-OMat"}, "ground_state": {"method": "r²SCAN", "program": "dft", "energy_above_hull_meV_per_atom": 33, "magnetic_order": "none"}, "notes_on_the_results": {"notes": ["The free electrons' plasma energy is 3.70 eV (3.9 across c and 3.2 along c). The plasmon is given for light polarised across c, where the crystal conducts best. That polarisation's ε₁ first rises through zero at 1.03 eV, but with an ε₂ of 30 that is too damped to count as a plasmon. The lowest zero that is sharp, or has little loss, is the plasmon at 17.54 eV.", "For light polarised across c, the ε₂ of the transitions between bands is already over 1 at 0.3 eV, the lowest energy that is looked at, so no onset is given. A clear window, in which it stays under 1 just above the plasmon, is looked for only where the plasmon lies under 5 eV.", "At 633 nm, by axis, ε is −3.2 + 23i across c and 7.7 + 17i along c. Depending on the polarisation, it reflects 58% across c and 46% along c, a contrast of 12 points.", "The absorption of a small sphere of it in water has no strong, clear peak between 0.5 and 5 eV, but rises to 55 μm² per μm³ by 5 eV. The sphere's plasmon needs ε₁ near −3.5 and a small ε₂.", "From 1.65 eV to 2.48 eV, ε₁ is negative for one polarisation and positive for another, and that is the widest of several such stretches. But to count as hyperbolic it has to be larger in size than ε₂ in both, and no such range is 0.05 eV wide. Within that stretch it comes nearest at 1.92 eV, where ε is −3.7 + 24i across c and 7.3 + 17i along c."]}, "run_times": {"this_property": ["r²SCAN single point with independent-particle optics (12 atoms, 324 k-points, 162-point k-mesh for the optics, 179 bands, k·p interpolation between the k-points): 3.0 min on 4 vCPUs (Intel Xeon)."]}}